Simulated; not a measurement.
{"formula": "NaLa2RuO6", "space_group": "P2_1/c", "property": "magnetic ground state among collinear orders", "method": {"name": "r²SCAN", "program": "dft", "known_error": "On insulators without a U in our tests, it told rightly whether a magnet has a net moment or is an antiferromagnet in 124 of 135, missed measured ordered moments by 0.4 μB on average, and gave an order to 9 of 22 that really have none. Its competing phases and elements may have used one too. Put on one zero, their energies agreed within 0.13 meV per atom in nine of ten, but about one magnetic run in fifty ended in another state."}, "notes": ["The moments are spins alone, and a site's is that within a sphere whose radius is about 0.4 of its atom's shortest bond. That holds only a third to three quarters of a 4d or 5d ion's spin.", "A label such as O1 counts that element's sites, in the structure's order."], "caution": "Some of these results are doubtful; see the notes after them.", "values": {"magnetic_order": "antiferromagnetic", "kind_of_order_is_decided_in_this_method": true, "net_moment_μB_per_formula_unit": 0.0, "site_moments_μB": {"Ru": [1.58, -1.58], "O1": [0.13, -0.13], "O2": [0.11, -0.11], "O3": [0.11, -0.11]}, "list_of_orders": [{"order": "spins opposed in none of the Ru–Ru pairs at 5.60 Å, half at 5.70 Å and all at 5.93 Å", "energy_meV_per_magnetic_atom": -8.7}, {"order": "spins opposed in all of the Ru–Ru pairs at 5.60 Å, half at 5.70 Å and all at 5.93 Å", "energy_meV_per_magnetic_atom": -8.7}, {"order": "the ground state's order (spins opposed in none of the Ru–Ru pairs at 5.60 Å, all at 5.70 Å and none at 5.93 Å)", "energy_meV_per_magnetic_atom": -8.6}, {"order": "spins opposed in all of the Ru–Ru pairs at 5.60 Å, none at 5.70 Å and none at 5.93 Å", "energy_meV_per_magnetic_atom": -7.2}, {"order": "parallel spins", "energy_meV_per_magnetic_atom": 0}]}, "structure": {"cell": {"a": 5.604, "b": 5.929, "c": 9.745, "beta": 124.61}, "sites": [["Na", "2a", 0, 0, 0], ["La", "4e", 0.2317, 0.0641, 0.7476], ["Ru", "2d", 0.5, 0, 0.5], ["O", "4e", 0.1657, 0.1759, 0.4518], ["O", "4e", 0.2692, 0.7221, 0.4393], ["O", "4e", 0.3748, 0.041, 0.2693]], "relaxed_in": "r²SCAN", "starting_structure": "a measured one from the Crystallography Open Database"}, "measured": ["The measured magnetic order is antiferromagnetic, in an incommensurate pattern, probably of two interpenetrating helices, at 4 K, by neutron diffraction, on a powder (Aczel et al., arXiv:1209.4882, 2012).", "The measured ordered moment of its Ru atoms is 1.87 μB, at 4 K, by neutron diffraction, on a powder (Aczel et al., arXiv:1209.4882, 2012).", "A real order can be non-collinear, or repeat over a longer distance than any of the few arrangements that are calculated.", "An ordered moment that is measured by neutrons includes the orbital part, and in an antiferromagnet is lowered by zero-point fluctuations of the spins, while a calculated one is the spin within a sphere."], "ground_state": {"method": "r²SCAN", "program": "dft", "energy_above_hull_meV_per_atom": 0}, "notes_on_the_results": {"notes": ["By their coarse meshes of k-points, the list's energies can be several meV off.", "Spins are parallel out to 5.60 Å, and opposed in all of the Ru–Ru pairs at 5.70 Å and in all at 5.74 Å. The spins form alternating (001) layers, 4.0 Å apart.", "This is the lowest state found from nine collinear starts. The list's distances and energies, per Ru, are from rougher runs with fewer k-points, on the structure relaxed from parallel spins. With the full k-points, and relaxed only where that promised a gain, this state lies 8.6 meV per Ru below parallel spins. Relaxing this order promised next to no gain, so its structure is the one to which the parallel start relaxed. The order that is lowest in the list has no final run to set against this one, so the pattern of the opposed spins is in doubt. The list leaves out further states, from −4.7 up.", "Without a U, the gap in r²SCAN of a compound with moments on an open d shell can be several times too narrow.", "The ground state leaves out spin–orbit coupling, which is strong on Ru, and can change or remove the moments, and with them the order and any gap."]}}